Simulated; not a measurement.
{"formula": "InSbSe", "space_group": "Cm", "property": "point defect", "of": {"defect": "S on Se's site", "site": ["Se", "2a", 0.4206, 0, 0.7426]}, "method": {"name": "r²SCAN+rVV10 supercell at one k-point, searched from several starting structures in PBEsol, corrected for its size, and set against HSE06's band edges", "program": "VASP 6.6.1, with our DFT code for the band edges and the permittivity, and pydefect 0.10.1 for the correction"}, "notes": ["Charges from +2 to −2 were calculated, in a supercell of 48 atoms whose images lie 10.6 Å apart. There, at one mean-value k-point, away from Γ, VASP relaxed 15 defect structures with PBEsol, and then, with r²SCAN+rVV10, the best at each charge that the defect held. A relaxation stops, often at its first step in the second functional, once it is predicted to gain under 4 meV more in the first or 8 meV in the second, and that gain is counted. One that runs out of steps may have up to 50 meV left. The size correction (after Kumagai and Oba) uses a static permittivity of 8.2 to 11.4 by axis. Of two sites it is on the one that is lowest at a charge of 0, by 0.02 eV in PBEsol. Its other charges were started only there, and on another site its levels may differ.", "An electron that might trap itself beside it wasn't sought. Only the nearest neighbours are listed, so longer bonds may be left out.", "The remaining notes are on the crystal's structure and ground state.", "The gap in r²SCAN+rVV10 is typically 20 to 30% too narrow, by our tests."], "structure": {"cell": {"a": 15.952, "b": 4.063, "c": 6.801, "beta": 114.14}, "sites": [["In", "2a", 0, 0, 0], ["In", "2a", 0.4903, 0, 0.4518], ["Sb", "2a", 0.1882, 0, 0.2714], ["Sb", "2a", 0.6816, 0, 0.5589], ["Se", "2a", 0.4206, 0, 0.7426], ["Se", "2a", 0.8943, 0, 0.2162]], "relaxed_in": "r²SCAN+rVV10", "starting_structure": "a calculated one from the Alexandria database"}, "values": {"host_band_gap_eV": 1.51, "stable_charges": [0], "transition_levels": [], "formation_energy_with_fermi_level_at_valence_band_top_eV": {"0": 0.07}, "formation_energy_with_fermi_level_in_mid_gap_eV": 0.07, "growth_for_these_energies": {"favours_the_defect": "most", "chemical_potentials_from_elements_at_0_K_eV": {"S": -0.93, "Se": -0.77}, "in_equilibrium_with": ["the phases into which the crystal would decompose, in its place", "elemental Sb", "solid InSe from the Materials Project", "solid InSbS from our own calculations"]}}, "ground_state": {"method": "r²SCAN+rVV10", "program": "our DFT code", "energy_above_hull_meV_per_atom": 29, "magnetic_order": "none"}, "notes_on_the_results": {"notes": ["Aligned by the mean electrostatic potential, HSE06's valence-band top lies 0.16 eV below r²SCAN+rVV10's, and its conduction-band bottom 0.15 eV above r²SCAN+rVV10's, whose gap is 1.20 eV with the supercell's settings. These values leave out spin–orbit coupling, which narrows the ground state's gap by 0.05 eV. Unless it is said below, a deep level stays put while those edges move, so its depth changes by that edge's shift.", "The defect is neutral at every Fermi level, with no level in the gap.", "At a charge of 0, it has 3 In at 2.54 Å, where Se had 3 In at 2.64 Å.", "These energies put the crystal 29 meV per atom above its competing phases of other formulas, which is within the functional's error, so it is taken as level with them, which narrows the chemical potentials' range or fixes them."], "on_the_method": {"known_error": "This sort of defect wasn't checked systematically, but donors' levels deeper than 0.1 eV were 0.4 eV from measured ones on average, and anion vacancies' 0.6 eV; formation energies were 0.5 eV off for Schottky and Frenkel pairs, nearly all in halides, and a like calculation of neutral oxygen vacancies was 0.8 eV off."}}, "run_times": {"this_property": ["Our DFT code, r²SCAN single point, 2 runs (6 atoms): 10 s (48 k-points) and 21 s (192 k-points) on 4 vCPUs (AMD EPYC).", "Our DFT code, r²SCAN single point with band energies, 3 runs (6 atoms, 48 k-points): from 8 s (bands at 17 k-points) to 13 s (bands at 91 k-points) on 4 vCPUs (AMD EPYC), summing to 30 s.", "Our DFT code, HSE06 single point with band energies (6 atoms, 80 k-points, bands at 6 k-points): 2.9 min on 16 vCPUs (AMD EPYC).", "Our DFT code, r²SCAN single point with band energies (6 atoms, 135 k-points, bands at 4 k-points): 12 s on 4 vCPUs (AMD EPYC).", "Our DFT code, r²SCAN DFPT Γ-point phonons, permittivity and Born charges with their ground state (6 atoms, 80 k-points, 280-point k-mesh for the density and further k-points of its own for the field's response): 49 s on 16 vCPUs (AMD EPYC).", "pydefect, finite-size charge corrections, 11 runs: 2 to 3 s each on 4 vCPUs (AMD EPYC), summing to 23 s.", "Its runs, timed or not, include those on the perfect crystal, and any on an element, but not those behind its hull of competing phases."]}}